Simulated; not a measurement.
{"formula": "Ba5V3O12F", "space_group": "P6_3/m", "property": "point defect", "of": {"defect": "Cl on O's site", "site": ["O", "12i", 0.0918, 0.3466, 0.5765]}, "method": {"name": "r²SCAN supercell at one k-point, searched from several starting structures in PBEsol, relaxed in VASP, given its energies by single points in our DFT code, corrected for its size, and set against HSE06's band edges", "program": "VASP 6.6.1 for the supercells' structures, with our DFT code for their energies, our DFT code for the band edges and the permittivity, and pydefect 0.10.1 for the correction", "known_error": "Twenty donors' levels were 0.15 eV from measured ones on average, but the seven deeper than 0.1 eV were 0.4 off and the worst 1.4; formation energies were 0.5 eV off for Schottky and Frenkel pairs, nearly all in halides, and a like calculation of neutral oxygen vacancies was 0.8 eV off. All those tests but the oxygen vacancies' had VASP's energies for the supercells, and not our DFT code's. The cells weren't relaxed again in our DFT code, which would usually change the energies only slightly. A capture's relaxation and emission peak are more sensitive to that."}, "notes": ["Each charge's spin was chosen at a k-point that splits degenerate levels, and in PBEsol unless another came close there, so a higher one may be the true one. Only the nearest neighbours are listed, so longer bonds may be left out. In such a compound of V, HSE06's gap may be too wide as well as too narrow, and the levels' depths err with it. The edges' error also passes into the formation energies of charged states, and of those with a shallow or localised carrier.", "The remaining notes are on the crystal's structure and ground state.", "In our tests on thirteen oxides of pentavalent V, the gap in r²SCAN was from 13% narrower than the measured one to 30% wider, and more often wider."], "caution": "Some of these results are doubtful; see the notes after them.", "values": {"host_band_gap_eV": 5.68, "stable_charges": [1, 0], "further_charges_may_be_stable": true, "transition_levels": [{"charges": "+1/0", "above_valence_band_eV": 3.79, "below_conduction_band_eV": 1.89}], "formation_energy_with_fermi_level_at_valence_band_top_eV": {"+1": -1.76, "0": 2.03}, "formation_energy_with_fermi_level_in_mid_gap_eV": 1.08, "growth_for_these_energies": {"favours_the_defect": "most", "chemical_potentials_from_elements_at_0_K_eV": {"Cl": -3.91, "O": -4.49}, "in_equilibrium_with": ["solid BaF₂ from the Materials Project", "solid BaV₁₃O₁₈ from the Materials Project", "solid Ba₅V₅O₁₄ from the Materials Project", "solid Ba₅V₃O₁₂Cl from the Materials Project"]}, "unpaired_electrons": {"+1": 0, "0": 1}, "capture_of_a_carrier": {"charge_before": 0, "captures": "hole", "zero_phonon_line_eV": 3.79, "relaxation_energy_eV": 1.03, "mean_phonon_energy_meV": 73, "huang_rhys_factor": 14.2, "classical_barrier_to_nonradiative_capture_eV": 1.85, "emission_peak_if_radiative_eV": 2.76, "emission_width_at_300_K_eV": 0.68}}, "structure": {"cell": {"a": 10.448, "c": 7.871}, "sites": [["Ba", "4f", "1/3", "2/3", 0.0006], ["Ba", "6h", 0.0151, 0.2552, 0.25], ["V", "6h", 0.4015, 0.3677, 0.25], ["O", "6h", 0.1549, 0.6739, 0.25], ["O", "6h", 0.5339, 0.1249, 0.25], ["O", "12i", 0.0918, 0.3466, 0.5765], ["F", "2a", 0, 0, 0.25]], "relaxed_in": "r²SCAN", "starting_structure": "a calculated one from the Materials Cloud three-dimensional crystals database, as copied in the data set Massive Atomic Diversity"}, "ground_state": {"method": "r²SCAN", "program": "our DFT code", "energy_above_hull_meV_per_atom": 0, "magnetic_order": "none"}, "notes_on_the_results": {"notes": ["Charges from +1 to −1 were calculated, in a supercell of 84 atoms whose images lie 10.4 Å apart. There, at one mean-value k-point, away from Γ, VASP relaxed 13 defect structures with PBEsol, and then, with r²SCAN, the best at each charge that the defect held. A relaxation stops, often at its first step in the second functional, once it is predicted to gain under 4 meV more in the first or 8 meV in the second, and that gain is counted. One that runs out of steps may have up to 50 meV left. The size correction (after Kumagai and Oba) uses a static permittivity of 10.0 to 10.6 by axis. Of three sites it is on the one that is lowest at a charge of +1, by 0.29 and 0.40 eV in PBEsol. Its other charges were started only there, and on another site its levels may differ.", "Aligned by the mean electrostatic potential, HSE06's valence-band top lies 0.71 eV below r²SCAN's, and its conduction-band bottom 0.56 eV above r²SCAN's, whose gap is 4.41 eV with the supercell's settings. Unless it is said below, a deep level stays put while those edges move, so its depth changes by that edge's shift.", "The formation energies and levels are from single points in our DFT code with r²SCAN, at the same k-point, on the structures that VASP relaxed: the perfect cell's and the defect's at charges of +1, 0 and −1. The elements' energies are our DFT code's too, as the chemical potentials are. The structures, the spins, the orbitals that decide which states count and the relaxation that follows a capture are VASP's. So are r²SCAN's own gap and band edges above, and the energy by which the perfect crystal traps a carrier, which therefore compares only roughly with the energies here.", "At a charge of +1, it has 1 V at 2.20 Å and 2 Ba at 2.98 to 3.06 Å, where O had 1 V at 1.71 Å and 2 Ba at 2.72 to 2.81 Å, and lies 0.3 Å off the site. At a charge of 0, with one unpaired electron and 88% of the atoms' spin on one V, it has 1 V at 2.26 Å and 3 Ba at 2.95 to 3.24 Å, where O had 1 V at 1.71 Å and 3 Ba at 2.72 to 3.08 Å, and lies 0.3 Å off the site. At a charge of −1, with two unpaired electrons and 92% of the atoms' spin on one V, it has 1 V at 2.32 Å and 3 Ba at 2.89 to 3.28 Å, where O had 1 V at 1.71 Å and 3 Ba at 2.72 to 3.08 Å, and lies 0.3 Å off the site.", "At a charge of 0 the defect can capture a hole from the valence-band top, which frees 3.79 eV. The atoms then move, by 3.1 amu^½ Å in mass-weighted distance, and give 1.03 eV to phonons, so the emission peaks at 2.76 eV. Of that relaxation, 0.27 eV is the correction for the cell's size, mostly for the ions' polarisation beyond it. The motion and its forces are only those within the cell. By the forces that set off that motion, the phonons' mean energy is 73 meV, and so the Huang–Rhys factor is 14. That makes the band 0.64 eV wide at half its height in the cold, and 0.68 eV at 300 K. The two states' parabolas cross 1.9 eV up, which is the classical barrier to capture without light. Any error in HSE06's gap passes into these energies. Stiff modes rule the phonons' mean energy, so the Huang–Rhys factor is a lower bound. The hole is taken from its band's edge, though by this method it first traps itself in this crystal, by 0.62 eV, which would lower the zero-phonon line by as much. In our tests in GaN, this method's emission peaks were 0.15 to 0.9 eV too low.", "At a charge of −1, but for the move of the conduction-band bottom to HSE06's, electrons are bound hardly more deeply than in the perfect crystal, if at all, and may lie on the host. So that charge isn't counted. Whether a charge more negative than 0 is stable isn't known, since that turns on an energy that this method can't give.", "These numbers aren't settled, and are only for information. With the Fermi level at the valence-band top, the formation energy came out at 7.01 eV at a charge of −1. Counted from the valence-band top, the runs put the level (0/−1) at 4.98 eV.", "Cl₂, F₂ and O₂ are taken as no richer than at 1000 K and 1 bar, and all else is at 0 K. With the Fermi level less than 1.76 eV above the valence-band top its energy is below zero, so it would form until it had pushed the Fermi level back. The supercell's shape and volume were held, and the strain around this Cl reaches its images, so the formation energies may be too high or too low."]}, "run_times": {"this_property": ["Our DFT code, r²SCAN single point (42 atoms, 3×3×3 k-mesh): 34 s on 4 vCPUs (Intel Xeon).", "Our DFT code, HSE06 single point with band energies (42 atoms, 12 k-points, bands at 2 k-points): 5.6 min on 16 vCPUs (Intel Xeon).", "Our DFT code, r²SCAN single point with band energies (42 atoms, 36 k-points, bands at 4 k-points): 8 s on 16 vCPUs (AMD EPYC).", "Our DFT code, r²SCAN DFPT Γ-point phonons, permittivity and Born charges with their ground state (42 atoms, 3×3×3 k-mesh, further k-points of its own for the field's response): 3.0 min on 16 vCPUs (AMD EPYC).", "pydefect, finite-size charge corrections, 15 runs: 2 to 3 s each on 4 vCPUs, summing to 34 s.", "Our DFT code, r²SCAN single point, 4 runs (84 atoms, 1 k-point): from 87 s (charged cell) to 1.8 min (spin-polarised, charged cell) on 4 vCPUs (Intel Xeon), summing to 6.3 min.", "Its runs, timed or not, include those on the perfect crystal, and any on an element, but not those behind its hull of competing phases."]}}